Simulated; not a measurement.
{"subject": "Segregation of Ge to the coincidence interface of Ru(0001) with Ti-terminated TiN(111)", "series": ["Guests at the coincidence interface of Ru(0001) with Ti-terminated TiN(111), in which the guest changes", "Ge at the interfaces of Ru (hcp), in which the other material or the faces that meet changes"], "method": "Plane-wave PAW r²SCAN, at a cutoff of 510 eV, with no spin–orbit coupling, zero-point energy or entropy. The periodic cell has 187 sites and one guest for every 1.01 nm² of the interface, 10.8 Å from its images. Its size is fixed, and its second interface, whose atoms are held, is 12.9 Å away across the Ru. The learned potential PET-MAD proposed forms at the interface from 27 starts. r²SCAN relaxed 7 of those forms, mostly the likeliest to be lowest. The perfect crystal, in a cell of 96 sites, was searched likewise. The starts had the guest both on sites and in holes, and an atom that it replaces goes to the perfect crystal. A guest beside a vacancy wasn't tried, and a large one may lie lower there. Nor was it tried on the sites of the TiN or inside that, where it may lie lower. Relaxations ran to 0.015 eV/Å, looser than the program's default, on 4 k-points with a Gaussian smearing of 0.25 eV. Each energy is a single point on 25 k-points, at a smearing of 0.15 eV, with a search for lower electronic states, extrapolated to no smearing. In those the program solves a few k-points and interpolates to the rest, which isn't its default, and the search's trials take a coarser mesh. The other cells' meshes are about as dense. The other methods are such single points on r²SCAN's lowest structures, scaled to their own volume of Ru: PBEsol (480 eV, lengths × 0.9954) and RPBE (480 eV, lengths × 1.0116). Neighbours are an element's atoms up to 1.25 times as far as its nearest. A segregation energy is a form's energy less that of the guest's lowest form in the perfect crystal, so a negative one means that the interface binds it. Whether the guest would dissolve or precipitate isn't tested.", "known_errors": "In our tests on 6 cases at interfaces, twice the area moved the lowest segregation energy by 0.04 eV on average (8% of the mean size, and at most 0.11 eV), and the change in the work of separation by 0.07 eV on average (8% of the mean size, and at most 0.18 eV). Harder searches on other potentials found a form over 0.05 eV lower, in the bulk or at the interface, in none of 20 random cases, and on the faces in 4 of 20. None of those tests had a compound wire or SiO2. ", "lab_check": "Too few measurements could be compared to pass or fail our segregation energies at interfaces. Against the only one, a loosely measured enthalpy at Al's interface with Al₂O₃, r²SCAN bound the guest too weakly, by 57% of the measured size.", "clean_interface": {"method": "r²SCAN", "surface_cells_of_wire_and_partner": [16, 13], "angle_between_their_shortest_lattice_vectors_deg": 13.9, "wire_strain_percent": 0, "partner_principal_strains_percent": [0.3, 0.3], "wire_thickness_A": 12.9, "partner_thickness_A": 9.5, "wire_atoms_in_a_full_layer": 16, "wire_atoms_added_at_the_interface": 0, "wires_outer_layers": [{"atoms": 16, "spacing_from_the_partners_first_layer_A": 2.24}], "pairs_across_the_interface": {"Ru-N": {"shortest_A": 3.45}, "Ru-Ti": {"shortest_A": 2.41, "within_3.67_A": {"pairs_per_nm2": 53.3, "mean_A": 2.99}}}, "work_of_separation_J_m2": 5.19, "work_of_parting_one_layer_within_the_wire_J_m2": 4.95, "found_by": "learned potentials' searches over translations and the number of the wire's atoms, with the lowest forms relaxed in r²SCAN. The orientation and termination were chosen, and the interface was kept sharp."}, "in_the_perfect_crystal": [{"form": "in place of Ru", "r²SCAN": {"site_without_the_guest": {"neighbours": "12 Ru at a mean 2.67 Å", "Voronoi_volume_A3": 13.5}, "guest_to_neighbours_A": {"Ru": [2.66, 2.66, 2.66, 2.66, 2.66, 2.66, 2.73, 2.73, 2.73, 2.73, 2.73, 2.73]}, "guest_Voronoi_volume_A3": 13.9, "largest_move_of_the_host_A": 0.03, "guest_Bader_charge_e": 0.19, "guest_Hirshfeld_moment_muB": 0.0}, "PBEsol": {"guest_Hirshfeld_moment_muB": 0.0}, "RPBE": {"guest_Hirshfeld_moment_muB": 0.0}}], "at_the_interface": [{"form": "in place of Ru, 1.1 Å from the plane", "such_places_per_nm2": 2.96, "r²SCAN": {"site_without_the_guest": {"neighbours": "9 Ru at a mean 2.70 Å, 3 Ti at a mean 2.80 Å and 3 N at a mean 3.81 Å", "Voronoi_volume_A3": 14.2}, "guest_to_neighbours_A": {"Ru": [2.63, 2.66, 2.66, 2.71, 2.72, 2.76, 2.77, 2.77, 2.87], "Ti": [2.74, 2.74, 3.0]}, "guest_Voronoi_volume_A3": 14.7, "largest_move_of_the_host_A": 0.09, "guest_Bader_charge_e": -0.3, "guest_Hirshfeld_moment_muB": 0.0, "segregation_energy_eV": -0.69}, "PBEsol": {"guest_Hirshfeld_moment_muB": 0.0}, "RPBE": {"guest_Hirshfeld_moment_muB": 0.0}}, {"form": "in place of Ru, 1.2 Å from the plane", "such_places_per_nm2": 2.96, "r²SCAN": {"site_without_the_guest": {"neighbours": "1 Ti at a mean 2.41 Å and 9 Ru at a mean 2.66 Å", "Voronoi_volume_A3": 14.1}, "guest_to_neighbours_A": {"Ru": [2.49, 2.53, 2.58, 2.66, 2.69, 2.71, 2.72, 2.74, 2.81], "Ti": [2.53]}, "guest_Voronoi_volume_A3": 14.2, "largest_move_of_the_host_A": 0.08, "guest_Bader_charge_e": -0.12, "guest_Hirshfeld_moment_muB": 0.0, "segregation_energy_eV": -0.68}}, {"form": "in place of Ru, 1.1 Å from the plane", "such_places_per_nm2": 2.96, "r²SCAN": {"site_without_the_guest": {"neighbours": "1 Ti at a mean 2.45 Å and 9 Ru at a mean 2.70 Å", "Voronoi_volume_A3": 14.2}, "guest_to_neighbours_A": {"Ru": [2.54, 2.63, 2.66, 2.67, 2.72, 2.75, 2.77, 2.78, 2.93], "Ti": [2.6, 3.06, 3.08]}, "guest_Voronoi_volume_A3": 14.7, "largest_move_of_the_host_A": 0.15, "guest_Bader_charge_e": -0.23, "guest_Hirshfeld_moment_muB": 0.0, "segregation_energy_eV": -0.58}}, {"form": "in place of Ru, 1.1 Å from the plane (the roomiest site)", "such_places_per_nm2": 2.96, "r²SCAN": {"site_without_the_guest": {"neighbours": "2 Ti at a mean 2.71 Å, 9 Ru at a mean 2.69 Å and 3 N at a mean 3.95 Å", "Voronoi_volume_A3": 14.3}, "guest_to_neighbours_A": {"Ru": [2.57, 2.62, 2.66, 2.66, 2.68, 2.73, 2.74, 2.8, 2.84], "Ti": [2.66, 2.88, 3.31], "N": [3.52, 4.19, 4.32]}, "guest_Voronoi_volume_A3": 14.6, "largest_move_of_the_host_A": 0.07, "guest_Bader_charge_e": -0.21, "guest_Hirshfeld_moment_muB": 0.0, "segregation_energy_eV": -0.58}}, {"form": "in place of Ru, 1.1 Å from the plane", "such_places_per_nm2": 2.96, "r²SCAN": {"site_without_the_guest": {"neighbours": "2 Ti at a mean 2.71 Å, 9 Ru at a mean 2.69 Å and 3 N at a mean 3.97 Å", "Voronoi_volume_A3": 14.2}, "guest_to_neighbours_A": {"Ru": [2.6, 2.61, 2.64, 2.67, 2.68, 2.69, 2.78, 2.82, 2.86], "Ti": [2.65, 2.91], "N": [3.51, 4.14, 4.37]}, "guest_Voronoi_volume_A3": 14.6, "largest_move_of_the_host_A": 0.07, "guest_Bader_charge_e": -0.2, "guest_Hirshfeld_moment_muB": 0.0, "segregation_energy_eV": -0.57}}, {"form": "in place of Ru, 1.1 Å from the plane", "such_places_per_nm2": 0.99, "r²SCAN": {"site_without_the_guest": {"neighbours": "9 Ru at a mean 2.67 Å, 3 Ti at a mean 2.83 Å and 1 N at a mean 3.45 Å", "Voronoi_volume_A3": 14.0}, "guest_to_neighbours_A": {"Ru": [2.64, 2.64, 2.65, 2.65, 2.65, 2.65, 2.81, 2.82, 2.82], "Ti": [2.82, 2.83, 2.83], "N": [3.45]}, "guest_Voronoi_volume_A3": 14.4, "largest_move_of_the_host_A": 0.1, "guest_Bader_charge_e": -0.23, "guest_Hirshfeld_moment_muB": 0.0, "segregation_energy_eV": -0.55}}, {"form": "in place of Ru, 3.3 Å from the plane (the tightest site)", "such_places_per_nm2": 2.96, "r²SCAN": {"site_without_the_guest": {"neighbours": "12 Ru at a mean 2.66 Å", "Voronoi_volume_A3": 13.3}, "guest_to_neighbours_A": {"Ru": [2.57, 2.6, 2.6, 2.66, 2.66, 2.7, 2.7, 2.71, 2.73, 2.75, 2.77, 2.78]}, "guest_Voronoi_volume_A3": 13.6, "largest_move_of_the_host_A": 0.13, "guest_Bader_charge_e": 0.21, "guest_Hirshfeld_moment_muB": 0.0, "segregation_energy_eV": -0.15}}], "lowest_form": {"segregation_energy_eV": {"r²SCAN": -0.69, "PBEsol": -0.72, "RPBE": -0.63}, "agreement": "The methods agree on the sign. In r²SCAN, PBEsol and RPBE the interface binds the guest. They span 0.09 eV, or 12% of the largest."}, "cohesion": {"method": "The cell is parted between its two materials by 13 Å of vacuum, with a dipole correction, and relaxed. The change in the work of separation is the guest's energy on the faces less that in its lowest form at the interface (Rice and Wang's measure), so a positive one strengthens it and a negative one embrittles it. This is ideal brittle parting, with no plasticity, and it matters only as far as the guest gathers there. r²SCAN relaxed 3 of the potential's forms on the faces. The two materials stay joined at the cell's second interface.", "lab_check": "This sort missed its lab check, of the sign of a guest's effect on adhesion. With the guest in the lowest form that counted on either face, r²SCAN (in some cases r²SCAN+rVV10) had the right sign in 12 of 13 cases where it lowers a measured adhesion, and in 6 of 11 where it raises one (3 of 11 before we found values on oxides' faces unsound, and stopped counting them). With the guest kept on the wire's face those were 9 of 13 and 9 of 11. Most of the measurements are loose, and a bare face can be far more reactive than a real one.", "doubts": ["Some of these results are doubtful; see the notes after them."], "with_the_guest_on_the_face_of_the_wire": {"form": "in place of Ru, in the outermost plane of the face of Ru", "r²SCAN": {"site_without_the_guest": {"neighbours": "9 Ru at a mean 2.66 Å"}, "guest_to_neighbours_A": {"Ru": [2.71, 2.71, 2.71, 2.75, 2.75, 2.75, 2.75, 2.75, 2.75]}, "largest_move_of_the_host_A": 0.04, "guest_Bader_charge_e": 0.04, "guest_Hirshfeld_moment_muB": 0.0, "change_in_work_function_eV": -0.05, "segregation_energy_eV": -1.67}, "PBEsol": {"guest_Hirshfeld_moment_muB": 0.0}, "RPBE": {"guest_Hirshfeld_moment_muB": 0.0}, "change_in_work_of_separation_eV_per_guest": {"r²SCAN": -0.97, "PBEsol": -0.95, "RPBE": -0.91}, "at_this_coverage": {"r²SCAN": {"J_m2": -0.15, "percent_of_the_clean_work": -3.0}}, "agreement": "The methods agree on the sign. In r²SCAN, PBEsol and RPBE it lowers the work of separation of the interface. They span 0.06 eV, or 6% of the largest."}, "with_the_guest_on_the_face_of_the_other_material": {"form": "added, 1.9 Å beyond the outermost plane of the face of TiN", "r²SCAN": {"guest_to_neighbours_A": {"Ti": [2.58, 2.58, 2.58], "N": [3.53, 3.53, 3.53]}, "largest_move_of_the_host_A": 0.02, "guest_Bader_charge_e": -1.09, "guest_Hirshfeld_moment_muB": 0.13, "change_in_work_function_eV": 0.18, "segregation_energy_eV": -1.05}, "PBEsol": {"guest_Hirshfeld_moment_muB": 0.02}, "RPBE": {"guest_Hirshfeld_moment_muB": 0.06}, "change_in_work_of_separation_eV_per_guest": {"r²SCAN": -0.36, "PBEsol": -0.29, "RPBE": -0.49}, "at_this_coverage": {"r²SCAN": {"J_m2": -0.06, "percent_of_the_clean_work": -1.1}}, "agreement": "The methods agree on the sign. In r²SCAN, PBEsol and RPBE it lowers the work of this parting, which isn't the easiest. They span 0.20 eV, or 41% of the largest."}, "notes_on_the_results": {"doubts": ["In r²SCAN, PBEsol and RPBE, on the faces, the cell without the guest is magnetic, and the guest can change its moments.", "The clean Ru parts more easily within itself, so this isn't where the joint would break, and its own atoms may also gain by staying on the other face."]}}, "structure": {"about": "The lowest form at the interface, relaxed in r²SCAN, in Å, from the guest outwards. The interface is normal to z.", "cell": [[10.817, 0.0, 0.0], [-5.409, 9.368, 0.0], [5.409, -3.123, 22.366]], "atoms": "Ge 0.00 0.00 0.00; Ru 1.28 -0.75 -2.17; Ru 1.28 -2.33 0.03; Ru -0.09 1.57 -2.15; Ru 1.26 2.39 0.04; Ru -1.43 -0.80 -2.17; Ti -0.93 -1.30 2.22; Ti -0.12 1.60 2.23; Ru -1.48 2.33 0.03; Ru -2.76 -0.10 0.00; Ru 2.77 0.09 0.02; Ru -1.49 -2.45 0.03; Ti 1.94 -0.62 2.21; N -1.37 0.39 3.38; Ru 2.60 1.59 -2.13; Ru -0.09 -3.11 -2.12; Ru -2.78 1.54 -2.14; Ti -3.03 0.89 2.22; N 1.55 1.06 3.39; N 0.71 -1.82 3.41; Ti 2.77 2.29 2.22; Ru -0.09 0.01 -4.26; Ti 1.13 -3.51 2.26; Ru 3.94 -2.28 -0.12; Ru 2.59 -3.11 -2.16; Ru 3.97 -0.75 -2.20; Ti 0.30 -0.12 4.60; Ru 1.23 3.90 -2.15; Ru -0.09 -4.67 -0.02; Ru 4.02 2.39 -0.01; Ru -1.47 3.89 -2.15; N -0.49 3.25 3.39; Ru -2.81 -3.13 -2.17; Ru -4.14 2.31 0.00; Ru -4.13 -0.80 -2.20; N -2.17 -2.51 3.41; Ti -3.77 -1.97 2.23; Ti -2.16 3.70 2.22; Ru 2.61 0.03 -4.28; Ru 1.25 -2.33 -4.27; Ru 1.25 2.35 -4.27; N 3.62 -1.11 3.36; Ti -1.73 -4.20 2.26; Ru -1.45 -2.35 -4.27; Ru -1.45 2.34 -4.27; Ru -2.78 0.00 -4.27; Ti 4.80 0.16 2.24; Ru 2.55 -4.64 0.00; Ti -1.77 2.06 4.60; Ti -2.61 -0.82 4.59; Ru 2.58 4.68 -0.01; Ru 5.39 -0.02 -0.11; Ti 4.07 -2.86 2.22; N -4.29 -0.32 3.36; N -3.44 2.56 3.42; Ti 1.16 2.77 4.60; Ti -0.53 -3.00 4.61; Ti 3.22 0.60 4.59; Ti 2.39 -2.28 4.59; N 2.42 3.97 3.41; N -0.10 -4.68 3.44; N 4.46 1.82 3.40; N 2.81 -3.98 3.40; N -0.10 1.57 5.84; N -0.94 -1.31 5.84; Ru -4.15 3.89 -2.13; Ru -5.49 1.56 -2.16; N 1.97 -0.60 5.83; Ru 3.95 -2.33 -4.29; Ru -0.11 4.67 -4.27; Ti -5.11 3.03 2.26; Ru -4.14 2.34 -4.25; Ru -4.15 -2.35 -4.29; Ru 5.29 -3.13 -2.20; Ru 1.25 -0.77 -6.43; N -3.02 0.86 5.84; Ru -0.10 1.57 -6.44; Ru -1.44 -0.79 -6.43; Ti -4.68 1.33 4.59; N 2.81 2.28 5.85; N 1.14 -3.47 5.86; Ru -2.81 4.69 -4.25; Ru -5.49 0.01 -4.28; Ru 5.21 -4.66 -0.01; Ru 6.63 -2.39 -0.11; Ti 4.07 3.48 4.61; Ti 1.57 -5.15 4.61; Ru 2.61 1.58 -6.42; Ru -0.11 -3.12 -6.42; Ti 5.31 -1.56 4.56; Ru -2.80 1.57 -6.43; Ti -1.37 0.37 7.08; N -2.17 3.74 5.85; Ti 1.56 1.07 7.08; Ti 0.72 -1.79 7.09; N 5.76 -3.23 3.36; N -1.77 -4.20 5.86; Ru 3.96 -0.76 -6.41; Ru 2.58 -3.12 -6.43; N 4.89 0.12 5.82; N 4.06 -2.76 5.82; Ru 1.25 3.90 -6.43; Ru -1.46 3.91 -6.43; Ru -4.14 -0.78 -6.41; Ru -2.79 -3.14 -6.43; Ti 4.49 -4.44 4.59; Ti -0.50 3.26 7.08; Ti -2.19 -2.52 7.09; Ti 3.64 -1.08 7.07; Ru -6.86 3.91 -2.14; Ti 6.19 -4.93 2.22; Ti -3.42 2.54 7.09; N 0.29 -0.12 8.29; N -5.09 3.01 5.86; Ru -5.50 4.69 -4.25; Ru -6.86 2.35 -4.25; Ti -0.10 -4.68 7.12; Ru -0.11 0.00 -8.55; Ti 4.48 1.80 7.09; Ti 2.81 -3.95 7.09; Ru -5.49 1.58 -6.42; Ru -4.16 3.91 -6.43; N -2.63 -0.83 8.27; N -1.75 2.07 8.29; N 1.16 2.75 8.29; N -0.56 -3.00 8.32; Ru 5.30 -3.13 -6.41; N 3.24 0.58 8.27; N 2.40 -2.25 8.28; Ru 2.61 0.02 -8.53; Ru 1.23 -2.33 -8.55; Ru 1.26 2.34 -8.56; Ru -2.80 0.00 -8.53; Ru -1.47 -2.36 -8.55; Ru -1.45 2.36 -8.56; N 6.97 -2.03 5.82; Ti 7.39 -3.71 4.59; Ti -0.10 1.57 9.46; N -4.66 1.32 8.28; Ti -0.98 -1.30 9.47; Ru 3.93 -2.32 -8.49; Ti 6.55 -0.35 7.08; Ti 5.73 -3.23 7.07; Ti 1.95 -0.56 9.47; Ru -0.11 4.69 -8.53; Ru -4.16 -2.36 -8.49; Ru -4.14 2.37 -8.54; N 6.15 -4.92 5.84; N 4.09 3.45 8.32; N 1.58 -5.11 8.32; N 5.31 -1.55 8.25; Ti -2.97 0.85 9.47; Ti 1.12 -3.37 9.45; Ru -5.48 0.02 -8.49; Ti 2.82 2.24 9.47; Ru -2.81 4.72 -8.54; Ru -6.85 3.91 -6.43; Ru -8.22 4.68 -4.26; N 4.49 -4.41 8.27; Ti 4.07 -2.73 9.43; Ti 4.91 0.10 9.43; Ru 1.26 -0.70 -10.68; Ru -0.10 1.57 -10.67; Ru -1.47 -0.79 -10.69; Ti -4.99 2.98 9.45; Ru 2.63 1.56 -10.69; Ru -2.74 1.53 -10.68; Ru -0.15 -3.12 -10.71; Ru -6.83 2.34 -8.54; Ru -5.51 4.69 -8.57; Ru 4.00 -0.72 -10.58; Ru -4.14 -0.84 -10.58; Ru 2.57 -3.01 -10.68; Ru 1.18 3.88 -10.68; Ti 3.27 -5.61 9.47; Ru -1.46 3.94 -10.69; N 7.37 -3.73 8.28; Ti 7.81 -5.41 7.09; Ti 6.94 -2.04 9.43; Ru -5.40 1.54 -10.68; Ru -4.14 3.95 -10.71; Ru 5.24 -3.10 -10.58; Ti 6.12 -4.96 9.47; Ru -8.21 4.66 -8.54; Ru -6.84 3.87 -10.71; Ti 8.97 -4.27 9.45; Ru -8.29 6.17 -10.68"}, "run_times": ["relaxations with the learned potential PET-MAD, which propose the guest's sites, 3 runs (96 to 187 atoms): 141 to 198 s each on 16 vCPUs (AMD EPYC).", "r²SCAN relaxation, 4 runs (96 to 187 atoms): 80 to 413 s each on 8 vCPUs (AMD EPYC).", "r²SCAN single point, with a search for lower electronic states, in the DFT code, 2 runs (96 atoms): 664 to 1,255 s each on 8 vCPUs (AMD EPYC, Intel Xeon).", "PBEsol stresses of the perfect crystal, for its lattice, in the DFT code (2 atoms): 13 s on 16 vCPUs (AMD EPYC).", "PBEsol single point, with a search for lower electronic states, in the DFT code, 2 runs (96 atoms): 578 to 1,049 s each on 8 vCPUs (AMD EPYC, Intel Xeon).", "RPBE stresses of the perfect crystal, for its lattice, in the DFT code (2 atoms): 13 s on 16 vCPUs (AMD EPYC).", "RPBE single point, with a search for lower electronic states, in the DFT code, 2 runs (96 atoms): 464 to 588 s each on 8 vCPUs (AMD EPYC).", "r²SCAN relaxation, 8 runs (187 atoms): 322 to 714 s each on 16 vCPUs (AMD EPYC, AMD EPYC 9755, Intel Xeon).", "r²SCAN single point, with a search for lower electronic states, in the DFT code, 2 runs (187 atoms): 74 to 123 s each on one H200.", "r²SCAN single point, with a search for lower electronic states, in the DFT code, 6 runs (187 atoms): 1,241 to 2,358 s each on 16 vCPUs (AMD EPYC, Intel Xeon).", "r²SCAN single point, with a search for lower electronic states, in the DFT code, in which at least one calculation stopped for want of memory: 105 s on 16 vCPUs (AMD EPYC).", "r²SCAN single point, with a search for lower electronic states, in the DFT code (187 atoms): 1,326 s on 32 vCPUs (Intel Xeon).", "PBEsol single point, with a search for lower electronic states, in the DFT code (187 atoms): 658 s on 16 vCPUs (AMD EPYC).", "PBEsol single point, with a search for lower electronic states, in the DFT code (187 atoms): 73 s on one H200.", "RPBE single point, with a search for lower electronic states, in the DFT code (187 atoms): 4,529 s on 16 vCPUs (Intel Xeon).", "RPBE single point, with a search for lower electronic states, in the DFT code, 4 runs (187 to 188 atoms): 42 to 124 s each on one H100.", "r²SCAN relaxation (187 atoms): 51 s on one H200.", "r²SCAN relaxation, in which at least one calculation stopped for want of memory, 3 runs: 485 to 2,049 s each on 16 vCPUs (AMD EPYC, Intel Xeon).", "r²SCAN relaxation, 3 runs (187 to 188 atoms): 916 to 2,280 s each on 32 vCPUs (AMD EPYC, Intel Xeon).", "r²SCAN relaxation (187 atoms): 55 s on one H100.", "r²SCAN single point, with a search for lower electronic states, in the DFT code, 2 runs (187 to 188 atoms): 91 to 94 s each on one H100.", "PBEsol single point, with a search for lower electronic states, in the DFT code, 3 runs (187 to 188 atoms): 51 to 114 s each on one H100."]}